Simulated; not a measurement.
{"material": "amorphous SiO₂/largely crystalline HfO₂ with an oxide layer of 75% Dy and 25% Lu", "family": "dipole layers between amorphous silica and largely crystalline hafnia", "design": {"dopant": "Dy", "codopant": "Lu", "share": 25}, "added_cations_1e14_per_cm2": {"Dy": 5.44, "Lu": 1.81}, "method": "Learned potentials made this structure. NEP89 quenched the two films, and PET-MAD relaxed them, and then, with every mass set to 25 u, melted the middle of the stack at 5000 K, held it at 3200 K for 4.5 ps, cooled it to 1400 K in 9 ps and then to 100 K, and relaxed it. r²SCAN in our DFT code at 500 eV (PAW, Γ point, dipole correction) then relaxed it for up to 12 steps, towards 0.12 eV/Å. Atoms tagged 0 stayed where the potentials put them, and those tagged 2 moved as one body. The undoped stacks' and crystalline oxides' values were calculated beforehand in our DFT code, with the same PAW files. A threshold shift is the vacuum step of a blank, which is the same stack with a layer of HfO₂, less this stack's. The learned potential is poor for open 4f shells, so it melted Y in place of Dy, and only the DFT relaxation tells the two apart. There Dy is trivalent, with its 4f electrons held in the core, so their levels are left out of the gap.", "check_against_measurements": "This method missed its check: for six elements, differences between mean shifts were 0.32 V off, where 0.25 was allowed and predicting no change gives 0.44. That supports a large change's direction, and not its size. The other quantities are unchecked. Measured with Dy alone, in other stacks: about −0.25 V from a 1 nm cap, of which an unknown share reached the interface (Van Elshocht et al., Journal of Vacuum Science and Technology B 27, 209, 2009). No measured shift was compared for Lu.", "limits": "There is no silicon channel, gate metal or fixed charge, and the layer was put at the interface by hand. The potentials have no explicit long-range electrostatics. PET-MAD's energies favour large dipoles more than r²SCAN's do, so it probably exaggerates differences between layers. The slab's free faces can set its gap. The melt's height is fixed by an assumed volume for each oxide, which the added thickness mostly repeats.", "note": "This is one small glass. Its step scatters from glass to glass by 0.6 to 1.2 V, depending on the layer, so only the mean of many is a prediction. A state's shares are as our DFT code divides it among the atoms, and another division would give other shares.", "caution": "Some of these results are doubtful; see the notes after them.", "zero_of_the_shifts": "The blank only adds HfO₂ to HfO₂, which should shift nothing, yet its vacuum step lies 0.26 ± 0.05 V from that of the stack with no layer, for an unknown cause. So the zero of these shifts is unsure by about that much, and those from the blank were mostly more negative than the measured ones.", "threshold_shift_of_all_cells_V": {"mean": -0.38, "standard_error": 0.07, "cells": 128, "mean_from_the_stack_with_no_layer": -0.116}, "r2SCAN": {"vacuum_step_hafnia_less_silica_eV": -0.875, "slab_gap_eV": 4.411, "highest_filled_state_shares": {"Si": 0.0, "O": 0.95, "Hf": 0.04, "Lu": 0.0, "Dy": 0.0}, "lowest_empty_state_shares": {"Si": 0.0, "O": 0.41, "Hf": 0.58, "Lu": 0.0, "Dy": 0.01}, "threshold_shift_V": -0.605, "largest_force_left_eV_per_angstrom": 0.04, "dopants": {"Dy": {"effective_coordination_number": 5.62, "oxygen_bond_angstrom": 2.289, "share_of_its_oxygens_on_Si": 0.4, "share_of_its_oxygens_on_Hf": 0.6}, "Lu": {"effective_coordination_number": 4.73, "oxygen_bond_angstrom": 2.158, "share_of_its_oxygens_on_Si": 0.75, "share_of_its_oxygens_on_Hf": 0.12}}, "Si_O_Si_bridges": 41, "oxygens_on_one_Si": 14, "O_O_bonds": 0}, "structure_from_the_learned_potentials": {"cell_angstrom": [10.5, 10.5, 29.0], "elements": "Si O Si O O O O O O Si O O Si O O O Si O O O Si O O O Si O O O O O Si O Si Si Si Si Si Si O O O O O Si Si O O O Si O O Si O Si Si O O Si O Si O O O O Si O O O O O Si O O Hf O O O O O O O O Hf Hf O Hf O O Hf O O O O O O O O O Hf Hf Hf Hf Hf Hf Hf O Hf O O O O O Hf Hf Hf Hf O O O Hf O O O Hf O O O Hf O O O O O Hf Hf O O O O Hf O Hf O O Lu Dy Lu O Dy O O Dy O O Dy O O Dy Dy O O O O O", "tags": "00101001100001000111111100000101000011100011011011010110011001000110111021122122111211212121211222121211122111121121221122221122221212211212122111111111111111111111", "positions_angstrom": [[4.132, 8.754, 5.817], [2.688, 8.373, 5.115], [7.531, 0.075, 12.909], [7.721, 10.191, 6.178], [5.721, 8.984, 10.233], [3.812, 10.216, 6.425], [1.936, 1.716, 5.935], [6.887, 3.167, 10.591], [2.869, 5.249, 12.148], [5.612, 3.394, 6.529], [0.353, 2.418, 8.025], [10.269, 0.332, 6.531], [8.254, 7.881, 8.352], [9.387, 2.824, 10.208], [8.756, 3.938, 7.787], [3.432, 5.638, 8.235], [9.342, 2.672, 8.618], [4.314, 2.547, 10.303], [0.271, 5.174, 12.168], [5.168, 5.021, 13.335], [4.16, 8.978, 10.635], [5.663, 1.069, 9.049], [8.641, 3.77, 12.576], [1.578, 6.272, 10.045], [0.407, 1.832, 6.487], [3.043, 1.366, 8.205], [9.001, 9.326, 8.335], [4.945, 4.82, 6.105], [0.233, 7.231, 5.436], [6.107, 7.018, 11.875], [9.237, 6.753, 5.875], [3.415, 7.985, 9.648], [8.638, 3.799, 6.16], [2.546, 6.866, 8.86], [3.883, 5.871, 6.68], [1.753, 7.31, 5.962], [1.542, 6.096, 11.711], [5.729, 6.564, 13.41], [3.547, 0.034, 10.383], [9.83, 2.774, 5.66], [2.514, 5.866, 5.785], [5.71, 3.415, 8.133], [0.283, 3.024, 13.949], [10.023, 4.322, 13.331], [7.04, 8.724, 5.959], [2.962, 4.68, 14.852], [8.07, 1.261, 11.936], [8.46, 1.379, 8.141], [5.815, 2.659, 9.538], [7.612, 9.201, 12.036], [4.424, 7.41, 6.705], [6.88, 8.161, 11.033], [5.634, 8.903, 5.155], [3.629, 4.472, 13.36], [8.269, 2.762, 11.392], [9.16, 6.843, 7.498], [8.917, 5.226, 5.447], [4.062, 1.18, 9.399], [7.884, 7.529, 9.895], [3.354, 1.25, 6.636], [6.888, 8.104, 7.48], [1.52, 7.493, 12.492], [7.098, 3.296, 5.863], [4.581, 2.198, 6.125], [8.854, 0.055, 7.291], [8.295, 10.471, 14.312], [3.531, 2.854, 13.117], [1.863, 7.658, 7.582], [3.968, 9.072, 12.208], [8.216, 3.16, 18.339], [4.517, 3.232, 16.938], [8.114, 7.74, 5.212], [9.176, 1.495, 23.831], [7.003, 1.435, 18.638], [0.107, 1.392, 19.787], [6.367, 1.492, 23.881], [9.177, 4.997, 23.828], [8.126, 8.458, 20.204], [1.437, 3.243, 22.069], [3.932, 8.493, 23.832], [5.384, 1.436, 20.052], [5.097, 4.689, 16.632], [1.159, 8.147, 17.553], [10.471, 10.242, 23.458], [5.518, 6.926, 17.928], [4.258, 3.162, 19.85], [3.927, 1.5, 23.827], [5.241, 5.006, 19.713], [7.805, 1.494, 22.358], [5.722, 10.376, 17.999], [3.968, 6.742, 21.872], [2.971, 0.031, 18.09], [9.183, 8.495, 23.831], [8.12, 1.543, 20.302], [8.046, 6.828, 18.191], [3.924, 4.997, 23.832], [6.366, 4.993, 23.882], [3.962, 3.25, 21.872], [6.769, 5.093, 18.244], [5.221, 6.744, 23.458], [6.866, 8.569, 18.399], [2.556, 4.995, 22.356], [9.52, 3.193, 19.825], [9.404, 6.654, 19.733], [4.175, 6.88, 19.707], [6.687, 3.244, 22.068], [10.474, 6.744, 23.453], [5.38, 8.567, 19.831], [0.42, 10.069, 18.039], [8.32, 10.241, 18.396], [0.218, 6.321, 17.945], [9.213, 3.242, 21.874], [1.526, 4.948, 18.682], [1.47, 1.334, 18.247], [7.804, 4.994, 22.357], [4.142, 10.257, 19.671], [9.216, 10.242, 21.874], [1.118, 4.994, 23.879], [8.01, 5.009, 20.116], [9.689, 10.001, 19.831], [1.117, 1.493, 23.885], [6.374, 8.495, 23.883], [6.691, 10.243, 22.066], [5.217, 3.244, 23.455], [2.425, 8.084, 15.979], [7.277, 8.896, 16.393], [6.692, 6.745, 22.071], [5.224, 10.242, 23.456], [1.44, 10.244, 22.069], [3.967, 10.24, 21.875], [2.795, 6.56, 18.15], [9.217, 6.745, 21.871], [7.796, 4.863, 16.544], [2.56, 8.495, 22.358], [2.553, 1.494, 22.358], [2.784, 1.633, 20.137], [2.795, 4.892, 20.24], [1.443, 6.746, 22.064], [10.182, 8.291, 16.217], [10.467, 3.242, 23.458], [0.572, 1.52, 16.345], [7.809, 8.494, 22.359], [1.124, 8.492, 23.881], [2.919, 8.507, 20.2], [2.645, 8.57, 13.831], [3.981, 6.47, 16.129], [4.069, 0.877, 12.532], [2.667, 0.282, 13.926], [9.338, 10.287, 16.283], [5.971, 0.437, 13.372], [4.482, 7.374, 14.171], [2.118, 2.247, 14.812], [4.34, 2.033, 15.906], [5.63, 2.943, 18.14], [9.227, 3.305, 16.247], [7.001, 6.756, 14.324], [7.66, 1.479, 16.498], [6.143, 0.196, 15.69], [8.52, 6.778, 15.753], [3.122, 3.335, 17.932], [0.398, 3.367, 18.115], [9.629, 5.115, 14.692], [0.11, 4.973, 20.127], [0.166, 8.245, 19.67]]}, "structure_after_r2SCAN": {"cell_angstrom": [10.5, 10.5, 29.0], "elements": "Si O Si O O O O O O Si O O Si O O O Si O O O Si O O O Si O O O O O Si O Si Si Si Si Si Si O O O O O Si Si O O O Si O O Si O Si Si O O Si O Si O O O O Si O O O O O Si O O Hf O O O O O O O O Hf Hf O Hf O O Hf O O O O O O O O O Hf Hf Hf Hf Hf Hf Hf O Hf O O O O O Hf Hf Hf Hf O O O Hf O O O Hf O O O Hf O O O O O Hf Hf O O O O Hf O Hf O O Lu Dy Lu O Dy O O Dy O O Dy O O Dy Dy O O O O O", "tags": "00101001100001000111111100000101000011100011011011010110011001000110111021122122111211212121211222121211122111121121221122221122221212211212122111111111111111111111", "positions_angstrom": [[4.132, 8.754, 5.817], [2.688, 8.373, 5.115], [7.66, -0.083, 12.773], [7.721, 10.191, 6.178], [5.806, 8.933, 10.188], [3.812, 10.216, 6.425], [1.936, 1.716, 5.935], [6.941, 3.049, 10.558], [2.912, 5.141, 12.037], [5.612, 3.394, 6.529], [0.353, 2.418, 8.025], [10.269, 0.332, 6.531], [8.254, 7.881, 8.352], [9.447, 2.804, 10.2], [8.756, 3.938, 7.787], [3.432, 5.638, 8.235], [9.342, 2.672, 8.618], [4.358, 2.49, 10.282], [0.316, 5.005, 12.072], [5.214, 4.842, 13.186], [4.243, 8.911, 10.58], [5.673, 1.031, 8.969], [8.679, 3.611, 12.58], [1.575, 6.269, 10.025], [0.407, 1.832, 6.487], [3.043, 1.366, 8.205], [9.001, 9.326, 8.335], [4.945, 4.82, 6.105], [0.233, 7.231, 5.436], [6.115, 6.884, 11.75], [9.237, 6.753, 5.875], [3.474, 7.955, 9.591], [8.638, 3.799, 6.16], [2.546, 6.866, 8.86], [3.883, 5.871, 6.68], [1.753, 7.31, 5.962], [1.562, 5.982, 11.667], [5.819, 6.368, 13.281], [3.62, -0.038, 10.341], [9.83, 2.774, 5.66], [2.514, 5.866, 5.785], [5.71, 3.415, 8.133], [0.383, 2.78, 13.767], [10.129, 4.114, 13.241], [7.04, 8.724, 5.959], [3.022, 4.5, 14.721], [8.185, 1.109, 11.804], [8.46, 1.379, 8.141], [5.842, 2.607, 9.505], [7.75, 9.028, 11.939], [4.424, 7.41, 6.705], [6.926, 8.038, 10.973], [5.634, 8.903, 5.155], [3.666, 4.315, 13.219], [8.323, 2.646, 11.358], [9.16, 6.843, 7.498], [8.917, 5.226, 5.447], [4.085, 1.14, 9.373], [7.922, 7.407, 9.849], [3.354, 1.25, 6.636], [6.888, 8.104, 7.48], [1.517, 7.343, 12.504], [7.098, 3.296, 5.863], [4.581, 2.198, 6.125], [8.854, 0.055, 7.291], [8.423, 10.286, 14.165], [3.549, 2.707, 12.968], [1.863, 7.658, 7.582], [4.049, 8.946, 12.145], [8.315, 2.872, 18.15], [4.645, 2.917, 16.71], [8.114, 7.74, 5.212], [9.339, 1.168, 23.61], [7.13, 1.122, 18.441], [0.253, 1.09, 19.581], [6.53, 1.166, 23.66], [9.34, 4.671, 23.607], [8.273, 8.141, 19.982], [1.6, 2.917, 21.848], [4.096, 8.167, 23.611], [5.532, 1.12, 19.859], [5.212, 4.386, 16.45], [1.277, 7.84, 17.386], [10.634, 9.915, 23.236], [5.647, 6.623, 17.722], [4.382, 2.838, 19.624], [4.09, 1.173, 23.606], [5.376, 4.675, 19.485], [7.968, 1.168, 22.137], [5.853, 10.053, 17.8], [4.132, 6.416, 21.651], [3.115, -0.267, 17.875], [9.346, 8.169, 23.61], [8.282, 1.209, 20.082], [8.178, 6.516, 17.968], [4.088, 4.671, 23.611], [6.529, 4.666, 23.661], [4.125, 2.924, 21.651], [6.902, 4.785, 18.031], [5.384, 6.418, 23.237], [7.009, 8.259, 18.193], [2.719, 4.669, 22.135], [9.656, 2.887, 19.61], [9.546, 6.338, 19.517], [4.319, 6.566, 19.488], [6.85, 2.918, 21.847], [10.637, 6.418, 23.232], [5.532, 8.247, 19.627], [0.564, 9.762, 17.852], [8.456, 9.933, 18.184], [0.333, 6.006, 17.749], [9.376, 2.916, 21.653], [1.646, 4.633, 18.467], [1.607, 1.018, 18.053], [7.967, 4.668, 22.136], [4.295, 9.939, 19.445], [9.379, 9.916, 21.653], [1.281, 4.668, 23.658], [8.162, 4.704, 19.903], [9.825, 9.701, 19.621], [1.28, 1.167, 23.664], [6.537, 8.169, 23.662], [6.854, 9.917, 21.845], [5.38, 2.918, 23.234], [2.58, 7.846, 15.863], [7.427, 8.6, 16.185], [6.855, 6.419, 21.85], [5.387, 9.916, 23.235], [1.604, 9.918, 21.848], [4.13, 9.914, 21.654], [2.918, 6.242, 17.956], [9.38, 6.419, 21.65], [7.88, 4.552, 16.324], [2.723, 8.169, 22.137], [2.716, 1.168, 22.137], [2.924, 1.317, 19.913], [2.932, 4.54, 20.01], [1.606, 6.42, 21.843], [10.316, 8.002, 16.037], [10.63, 2.916, 23.237], [0.661, 1.213, 16.156], [7.972, 8.168, 22.138], [1.287, 8.166, 23.66], [3.067, 8.189, 19.967], [2.75, 8.412, 13.773], [4.103, 6.186, 15.974], [4.174, 0.747, 12.476], [2.764, 0.118, 13.843], [9.479, 9.996, 16.105], [6.103, 0.262, 13.223], [4.62, 7.205, 14.073], [2.193, 2.046, 14.704], [4.507, 1.748, 15.637], [5.726, 2.585, 17.916], [9.333, 3.001, 16.078], [7.151, 6.474, 14.116], [7.786, 1.188, 16.335], [6.293, -0.09, 15.507], [8.64, 6.499, 15.597], [3.22, 2.991, 17.658], [0.497, 3.063, 17.896], [9.83, 4.87, 14.638], [0.256, 4.657, 19.924], [0.302, 7.935, 19.471]]}, "notes_on_the_results": {"known_limit": "Where our DFT code holds a lanthanide's 4f shell in the core, it uses pslibrary's PAW files with an added f projector. That projector was set by agreement with VASP, so a repeat in VASP isn't wholly independent. "}, "run_times": ["melt and quench of 2 cells with the learned potential PET-MAD, 64 runs (164 atoms): 1,991 to 6,834 s each on 4 vCPUs (AMD EPYC, Intel Xeon).", "r²SCAN relaxation in our DFT code, 128 runs (164 atoms): 151 to 884 s each on 16 vCPUs (AMD EPYC, Intel Xeon).", "HSE06 single point in our DFT code, 4 runs (164 atoms): 485 to 964 s each on 16 vCPUs (AMD EPYC, Intel Xeon)."]}